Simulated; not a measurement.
{"formula": "SrPd2Bi2", "space_group": "P4/nmm", "property": "Bader charges", "method": {"name": "r²SCAN+rVV10, with Bader's analysis of the density", "program": "our DFT code", "known_error": "In our tests on over 100 crystals, our DFT code's and VASP's mean charges of an element differed by 0.01 e in the median, and by about 0.3 e at most, in perchlorates, where our DFT code's match a calculation with all the electrons."}, "notes": ["Sites are numbered by element in the order of the structure's list, and are given only where an element's atoms differ by 0.05 e or more.", "A Bader charge is not an oxidation state: in a salt it's usually smaller, and in an alloy it also counts how the atoms share the space.", "Our own script averages the atoms' charges, and gives any maximum of the density on a bond between two like atoms of a non-metal or metalloid to those atoms.", "Electrons between the atoms, as in an electride, count as an atom's unless the density has a maximum there.", "The values leave out spin–orbit coupling.", "The remaining notes are on the crystal's structure and ground state.", "A real form can lie above another if it is made at high pressure or temperature. DFT can also misrank two forms, as r²SCAN puts rutile above anatase, and hcp Co above bcc."], "caution": "The crystal's structure or ground state is in some doubt; see the notes after the results.", "structure": {"origin_choice": 2, "cell": {"a": 4.817, "c": 10.844}, "sites": [["Sr", "2c", 0.25, 0.25, 0.2371], ["Pd", "2a", 0.75, 0.25, 0], ["Pd", "2c", 0.25, 0.25, 0.6288], ["Bi", "2b", 0.75, 0.25, 0.5], ["Bi", "2c", 0.25, 0.25, 0.8762]], "relaxed_in": "r²SCAN+rVV10", "starting_structure": "a calculated one from the Materials Project"}, "values": {"mean_charges_e": {"Sr": 1.44, "Pd": -0.67, "Bi": -0.05}, "charges_of_unlike_sites_e": {"Pd1": -0.61, "Pd2": -0.74, "Bi1": 0.0, "Bi2": -0.09}, "mean_basin_volumes_Å3": {"Sr": 20.6, "Pd": 23.8, "Bi": 28.8}}, "ground_state": {"method": "r²SCAN+rVV10", "program": "our DFT code", "energy_above_hull_meV_per_atom": 6, "magnetic_order": "none"}, "notes_on_the_results": {"notes": ["The remaining notes are on the crystal's structure and ground state.", "The crystal lies 6 meV per atom above another structure of this formula, one from the Materials Project in space group P2_1/m."]}, "run_times": {"this_property": ["Our DFT code, r²SCAN+rVV10 single point with Bader charges (10 atoms, 384 k-points): 29 s on 4 vCPUs (AMD EPYC)."]}}